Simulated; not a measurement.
{"formula": "SnGeTe2", "space_group": "Pm", "property": "band gap under pressure", "method": {"name": "r²SCAN+rVV10, from cells of slightly less and more volume with the shape and atoms relaxed, at 0 K", "program": "dft", "known_error": "In our tests of r²SCAN on nine mostly stiff crystals without moments, the gap's dE/d ln V was on average 1.0 eV from the measured one and its dE/dP 7 meV per GPa, though a soft crystal's error per GPa can be many times that."}, "notes": ["The remaining notes are on the crystal's structure and ground state.", "With spin–orbit coupling a gap in r²SCAN+rVV10 is usually too narrow, so it needn't be nearer the real one than the gap without."], "caution": "Some of these results are doubtful; see the notes after them.", "values": {"gap_slope_with_pressure_meV_per_GPa": -63.7, "gap_slope_with_log_volume_eV": 2.14, "least_direct_gap_slope_with_log_volume_eV": 2.14, "hydrostatic_bulk_modulus_GPa": 33.5}, "structure": {"cell": {"a": 4.478, "b": 4.32, "c": 6.234, "beta": 92.43}, "sites": [["Sn", "1a", 0, 0, 0], ["Ge", "1b", 0.4589, 0.5, 0.5198], ["Te", "1a", 0.0429, 0, 0.4858], ["Te", "1b", 0.5253, 0.5, 0.9706]], "relaxed_in": "r²SCAN+rVV10", "starting_structure": "an ordered model of a disordered alloy, made by putting other elements into a structure from the Materials Project or the Crystallography Open Database and relaxing it with the learned potential PET-OMat"}, "ground_state": {"method": "r²SCAN+rVV10", "program": "dft", "energy_above_hull_meV_per_atom": 34, "band_gap_eV": 0.14, "band_gap_with_spin_orbit_eV": 0.0, "magnetic_order": "none"}, "notes_on_the_results": {"notes": ["With 1% less and more volume (steps of 0.01 in ln V), and the shape and atoms relaxed, the pressure changes by +0.35 and −0.32 GPa, which is a bulk modulus of 33.5 GPa. Each 1% of volume changes a by 0.48%, b by 0.19% and c by 0.35%, and the angles too.", "The r²SCAN+rVV10 gap changes by −21 meV when squeezed and by +22 meV when stretched, so dE/d ln V is 2.14 eV and dE/dP is −63.7 meV per GPa.", "The gap stays direct, so the least direct gap has nearly the same slope.", "Spin–orbit coupling closes the gap in r²SCAN+rVV10, so these values, which leave it out, may be far off.", "The remaining notes are on the crystal's structure and ground state.", "In r²SCAN+rVV10, a gap as narrow as this crystal's is often half the real one, or less."]}, "run_times": {"this_property": ["r²SCAN+rVV10 relaxation in a fixed cell, 9 runs (4 atoms, 336 k-points): from 5 s (1 step) to 15 s (5 steps) on 16 vCPUs (AMD EPYC), summing to 87 s.", "r²SCAN+rVV10 single point with band energies, 3 runs (4 atoms, 200 k-points, bands at 313 k-points): 7 to 9 s each on 16 vCPUs (AMD EPYC), summing to 25 s.", "Together these used 30 vCPU-minutes."]}}